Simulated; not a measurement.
{"formula": "Ga2Te3", "space_group": "P2_1/c", "property": "band gap", "method": {"name": "HSE06, without phonons or spin–orbit coupling, but for the values that name the coupling", "program": "dft", "known_error": "In our tests on 150 semiconductors to which it gave 1 to 4 eV, HSE06 missed the measured gap by 0.3 eV on average, and was up to about 1 eV too narrow in ionic ones."}, "notes": ["HSE06's band edges were sought on its k-mesh, at points where the ground state's bands lie at or near their edges, and where its own levels pointed to a narrower gap. So a place that symmetry doesn't fix is usually taken from those bands, and is only rough.", "The change that spin–orbit coupling makes to the gap is from HSE06 made self-consistent with it.", "HSE06's band edges weren't searched for again with the coupling, so its gap with that may really be narrower.", "In our tests on 16 gaps under 4 eV, HSE06 with the coupling was 0.2 eV narrower than measured on average, and it can be 1 eV narrower in an ionic crystal.", "Coordinates of k are in the reciprocal axes of the conventional cell."], "caution": "The crystal's structure or ground state is in some doubt; see the notes after the results.", "structure": {"cell": {"a": 7.181, "b": 12.761, "c": 14.29, "beta": 89.54}, "sites": [["Ga", "4e", 0.0705, 0.0594, 0.3204], ["Ga", "4e", 0.0838, 0.7437, 0.3165], ["Ga", "4e", 0.4178, 0.0967, 0.6896], ["Ga", "4e", 0.4307, 0.0896, 0.1729], ["Te", "4e", 0.0732, 0.0635, 0.1317], ["Te", "4e", 0.0866, 0.7359, 0.1374], ["Te", "4e", 0.0942, 0.1013, 0.5978], ["Te", "4e", 0.4092, 0.7469, 0.9051], ["Te", "4e", 0.406, 0.0854, 0.8689], ["Te", "4e", 0.4281, 0.0843, 0.3615]], "relaxed_in": "r²SCAN+rVV10", "starting_structure": "a guess, made by putting other elements into another crystal's structure, and relaxing or resizing it with learned potentials"}, "values": {"band_gap_eV": 1.56, "gap_type": "indirect", "valence_top_at": "Γ", "conduction_bottom_at": "near k = (0.33, 0, 0.33)", "least_direct_gap_eV": 1.62, "least_direct_gap_at": "Γ", "band_gap_with_spin_orbit_eV": 1.41, "least_direct_gap_with_spin_orbit_eV": 1.45}, "measured": ["Measured on Ga2Te3 (F-43m): band gap 1.1 eV (298 K).", "Measured on Ga2Te3 (defect zincblende, F-43m): band gap 1.35 eV.", "Measured on Ga2Te3 (sphalerite, F-43m): band gap 1.35 eV (298 K)."], "ground_state": {"method": "r²SCAN+rVV10", "program": "dft", "energy_above_hull_meV_per_atom": 17, "band_gap_eV": 1.13, "band_gap_with_spin_orbit_eV": 1.0, "magnetic_order": "none"}, "notes_on_the_results": {"notes": ["The remaining notes are on the crystal's structure and ground state.", "The crystal lies 17 meV per atom above another structure of this formula, one from the Materials Project in space group Cc.", "The ground state's band edges weren't searched for again with spin–orbit coupling, so its gap with that may be too wide."]}, "run_times": {"this_property": ["HSE06 single point with band energies, 2 runs (40 atoms, 4 k-points): 29 s (bands at 1 k-point) and 79 s (bands at 7 k-points) on 32 vCPUs (AMD EPYC).", "HSE06+SOC single point with band energies (40 atoms, 4 k-points, bands at 1 k-point): 3.9 min on 32 vCPUs (AMD EPYC).", "Together these used 3.0 vCPU-hours."]}}